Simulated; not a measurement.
{"formula": "Mn3IBr7", "space_group": "Cm", "property": "Bader charges", "method": {"name": "r²SCAN+U+rVV10 (U = 1.7 eV on Mn), with Bader's analysis of the density", "program": "our DFT code", "known_error": "In our tests on over 100 crystals, our DFT code's and VASP's mean charges of an element differed by 0.01 e in the median, and by about 0.3 e at most, in perchlorates, where our DFT code's match a calculation with all the electrons."}, "notes": ["Sites are numbered by element in the order of the structure's list, and are given only where an element's atoms differ by 0.05 e or more.", "A Bader charge is not an oxidation state: in a salt it's usually smaller, and in an alloy it also counts how the atoms share the space.", "Our own script averages the atoms' charges, and gives any maximum of the density on a bond between two like atoms of a non-metal or metalloid to those atoms.", "Electrons between the atoms, as in an electride, count as an atom's unless the density has a maximum there.", "The values leave out spin–orbit coupling.", "The remaining notes are on the crystal's structure and ground state.", "r²SCAN+U+rVV10 can choose the wrong magnetic order, or give one to a crystal that really has none."], "caution": "The crystal's structure or ground state is in some doubt; see the notes after the results.", "values": {"mean_charges_e": {"Mn": 1.37, "I": -0.4, "Br": -0.53}, "charges_of_unlike_sites_e": {"Br1": -0.51, "Br2": -0.62, "Br3": -0.52, "Br4": -0.51, "Br5": -0.51}, "mean_basin_volumes_Å3": {"Mn": 11.4, "I": 39.7, "Br": 34.1}}, "structure": {"cell": {"a": 13.307, "b": 7.519, "c": 8.713, "beta": 134.19}, "sites": [["Mn", "2a", 0, 0, 0], ["Mn", "4b", 0.2489, 0.2473, 0.0051], ["I", "2a", 0.6897, 0, 0.7015], ["Br", "2a", 0.2169, 0, 0.7713], ["Br", "2a", 0.2874, 0, 0.2625], ["Br", "2a", 0.7808, 0, 0.2328], ["Br", "4b", -0.0243, 0.2372, 0.7748], ["Br", "4b", 0.5206, 0.2648, 0.2242]], "relaxed_in": "r²SCAN+U+rVV10 (U = 1.7 eV on Mn)", "starting_structure": "a calculated one from the Alexandria database"}, "ground_state": {"method": "r²SCAN+U+rVV10", "program": "our DFT code", "energy_above_hull_meV_per_atom": 130, "magnetic_order": "ferromagnetic"}, "notes_on_the_results": {"notes": ["The remaining notes are on the crystal's structure and ground state.", "The crystal comes out as a metal with its U, which suits insulators: a U favours moments, and an order of charges or orbitals that would open a gap can be missed."]}, "run_times": {"this_property": ["Our DFT code, r²SCAN+U+rVV10 single point with Bader charges (11 atoms, 360 k-points, spin-polarised): 3.2 min on 16 vCPUs (Intel Xeon)."]}}